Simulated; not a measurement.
{"formula": "Rb3Sr2NpS6", "space_group": "C2/m", "property": "magnetic ground state among collinear orders", "method": {"name": "r²SCAN+rVV10", "program": "dft", "known_error": "On compounds of Ce, Yb and the actinides in our tests, it told rightly whether a magnet has a net moment or is an antiferromagnet in 29 of 41, and gave moments to 30 of 43 that have no magnetic order."}, "notes": ["The moments are spins alone, and a site's is that within a sphere whose radius is about 0.4 of its atom's shortest bond.", "A label such as S1 counts that element's sites, in the structure's order.", "The values with spin–orbit coupling rest on a further run, with no atom moved and the spins started along c. All the others leave it out. A small change in an actinide's spin doesn't show that the coupling matters little.", "A partly filled 5f shell has several states in r²SCAN, and a calculation can end in one that is up to 0.1 eV per atom above the lowest, with another gap and another ranking of the magnetic orders.", "The moments on neptunium are the spins alone, without the orbital moment, which opposes the spin and is usually as large or larger. The real moments on neptunium, and their order, may be quite different, or they may vanish.", "r²SCAN puts the filled 5f levels of neptunium too high and the empty ones too low, so the real gap may be much wider than r²SCAN's."], "caution": "Some of these results are doubtful; see the notes after them.", "structure": {"cell": {"a": 7.321, "b": 12.663, "c": 7.97, "beta": 107.83}, "sites": [["Rb", "2a", 0, 0, 0], ["Rb", "4g", 0, 0.3262, 0], ["Sr", "4h", 0, 0.1662, 0.5], ["Np", "2d", 0, 0.5, 0.5], ["S", "4i", 0.2704, 0, 0.7005], ["S", "8j", 0.2157, 0.3506, 0.6985]], "relaxed_in": "r²SCAN+rVV10", "starting_structure": "a calculated one from the Alexandria database"}, "values": {"magnetic_order": "antiferromagnetic", "kind_of_order_is_decided_in_this_method": true, "net_moment_μB_per_formula_unit": 0.0, "site_moments_μB": {"Np": [2.4, -2.4], "S1": [0.08, -0.08], "S2": [0.07, -0.07]}, "with_spin_orbit": {"sizes_of_spin_moments_μB": {"Np": 2.2}}, "without_it_on_the_same_k_points": {"sizes_of_spin_moments_μB": {"Np": 2.4}}}, "ground_state": {"method": "r²SCAN+rVV10", "program": "dft", "energy_above_hull_meV_per_atom": 12}, "notes_on_the_results": {"notes": ["By their coarse meshes of k-points, the list's energies can be several meV off.", "Spins are opposed in 2/3 of the Np–Np pairs at 7.32 Å and in none at 7.97 Å. The spins form alternating (110) layers, 6.1 Å apart. With its spins parallel, the net moment is 2.00 μB per formula unit, which counts the spin outside the spheres too.", "This is the lowest state found from seven collinear starts. The list's distances and energies, per Np, are from rougher runs with fewer k-points, on the structure relaxed from parallel spins. With the full k-points, and relaxed only where that promised a gain, this state lies 1.8 meV per Np below parallel spins. Relaxing this order promised next to no gain, so its structure is the one to which the parallel start relaxed. The list leaves out further states, from −2.2 up."]}}